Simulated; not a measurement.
{"formula": "K2ZnSn2Se6", "space_group": "P4/ncc", "property": "relaxed structure and ground state", "method": {"name": "MS2", "program": "VASP 6.6.1", "in_general": "The crystal is relaxed with density functional theory in VASP, a plane-wave PAW code, using MS2, a meta-GGA functional, with spin. DFT starts from a learned potential's guess (PET-MAD or PET-OMat) where that lies near the starting structure, and from the starting structure too where the guess goes far. A few collinear magnetic orders are tried wherever a moment survives, and the relaxation keeps the starting symmetry unless such an order lowers it. All this is at 0 K, for perfectly ordered crystals, without zero-point energy, spin–orbit coupling, a Hubbard U or long-range dispersion forces. VASP gives the energies, forces and stresses, and our own optimiser moves the atoms and the cell, with the stress corrected for the finite cutoff. In our tests, runs on one structure settled in states up to 0.17 eV per atom apart, and volumes were up to 8% too small."}, "values": {"volume_Å3_per_atom": 30.57, "density_g_per_cm3": 4.22, "formation_energy_eV_per_atom": -0.761, "band_gap_eV": 1.9, "least_direct_gap_eV": 1.95, "magnetic_order": "none"}, "structure": {"origin_choice": 2, "cell": {"a": 8.27, "c": 19.667}, "sites": [["K", "4c", 0.25, 0.25, 0.0276], ["K", "4c", 0.25, 0.25, 0.3243], ["Zn", "4b", 0.75, 0.25, 0], ["Sn", "8e", 0.75, 0.25, 0.1609], ["Se", "8f", 0.0856, 0.9144, 0.25], ["Se", "16g", 0.0713, 0.5955, 0.0795]], "relaxed_in": "MS2", "starting_structure": "a measured one from the Crystallography Open Database", "before_relaxation": {"space_group": "P4/ncc", "origin_choice": 2, "cell": {"a": 8.151, "c": 19.57}, "sites": [["K", "4c", 0.25, 0.25, 0.0252], ["K", "4c", 0.25, 0.25, 0.3234], ["Zn", "4b", 0.75, 0.25, 0], ["Sn", "8e", 0.75, 0.25, 0.1617], ["Se", "8f", 0.0853, 0.9147, 0.25], ["Se", "16g", 0.0711, 0.5924, 0.0815]]}}, "measured": ["Measured at an unlisted temperature: a = 8.151 Å and c = 19.570 Å (Zhou et al., Dalton Transactions, 2016; COD 7038846). The relaxed volume is 3.5% larger. In the measured cell, the relaxed fractional coordinates put every atom within 0.05 Å of its measured place."], "notes_on_the_results": {"notes": ["Relaxed K₂ZnSn₂Se₆: space group P4/ncc, 44 atoms in the primitive cell, 30.57 Å³ per atom, 4.22 g/cm³", "Neighbours: K1 has 8 Se (4 at 3.38 and 4 at 3.62 Å). K2 has 8 Se (4 at 3.42 and 4 at 3.50 Å). Zn has 4 Se at 2.50 Å [ZnSe₄ tetrahedron, angles 103 to 113°]. Sn has 4 Se (2 at 2.52 and 2 at 2.60 Å) [SnSe₄ tetrahedron, angles 95 to 118°]. Se1 has 2 Sn at 2.60 Å (85° apart) and 2 K at 3.42 Å. Se2 has 1 Zn at 2.50 Å, 1 Sn at 2.52 Å (Zn–Se–Sn 78°) and 3 K (1 at 3.38, 1 at 3.50 and 1 at 3.62 Å). The shortest Zn–Sn distance is 3.16 Å, Sn–Sn 3.51 Å and K–K 4.00 Å.", "Formation energy: −0.761 eV per atom, from bcc K (space group Im-3m), hcp Zn (space group P6_3/mmc), white Sn (space group I4_1/amd; MS2 puts this form 101 meV per atom lower than grey Sn) and trigonal Se (space group P3_121).", "Magnetism: no moments survive from a start with parallel spins.", "Band gap (MS2): 1.90 eV, indirect, from a point near k = (0.25, 0.25, 0) to Γ. At their nearest, the two edges' k-points lie 0.27 Å⁻¹ apart. The least direct gap is 1.95 eV, at Γ. Here k is in the reciprocal axes of the conventional cell."]}, "run_times": {"this_calculation": ["The learned potential PET-MAD, first guess at the structure, which DFT may not use (44 atoms): 12 s on 4 vCPUs (Intel Xeon).", "VASP, MS2 single point, 2 runs (44 atoms): 21 min (9 k-points, spin-polarised, light settings) and 25 min (16 k-points) on 16 vCPUs.", "The learned potential PET-OMat, finite-difference Hessian to precondition DFT's relaxation (44 atoms): 9 s on 4 vCPUs (AMD EPYC).", "VASP, MS2 relaxation (44 atoms, 9 k-points, 3 steps): 37 min on 16 vCPUs (AMD EPYC).", "VASP, MS2 single point with band energies (44 atoms, 8 k-points, bands at 81 k-points): 1.7 h on 32 vCPUs (AMD EPYC).", "Together these used 77 vCPU-hours."]}}